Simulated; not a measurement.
{"material": "amorphous Ge₁₈Se₈₂", "nominal_atomic_percent": {"Ge": 18.0, "Se": 82.0}, "how_its_cells_were_made": "A learned potential (a NEP) cooled 6 melts of about 100 atoms (starting temperature 1200 K) at 0.7 K/ps, under 0.3 GPa, and another, PET-MAD, annealed them. VASP, in r²SCAN+rVV10 without spin, then relaxed each glass's atoms and volume at 0 K. The melts were cooled under a load, which was chosen to bring six trial glasses near their measured densities. So fast a quench leaves more disorder than a real glass has, and the composition may really crystallise or unmix.", "cell": "Number 6 of 6. One cell's values scatter about the glass's.", "atoms_in_the_cell": {"Ge": 18, "Se": 82}, "structure": {"method": "A learned potential's quench, last relaxed in r²SCAN+rVV10 by our DFT code.", "cubic_cell_side_angstrom": 14.593, "positions_angstrom": {"Ge": [[10.8, 1.14, 8.8], [6.31, 7.2, 0.5], [4.85, 11.17, 9.42], [13.45, 13.66, 9.92], [11.58, 3.38, 1.74], [3.99, 8.57, 12.04], [1.49, 8.54, 4.83], [8.76, 9.7, 0.58], [3.6, 11.34, 4.13], [0.43, 6.15, 2.39], [9.91, 9.11, 12.32], [5.43, 14.01, 3.01], [11.02, 9.38, 8.94], [1.66, 12.51, 10.13], [0.21, 6.67, 13.57], [0.36, 11.45, 2.44], [10.17, 1.27, 14.15], [8.78, 4.64, 0.22]], "Se": [[10.77, 7.87, 5.02], [8.8, 9.31, 8.01], [7.27, 6.02, 7.65], [7.33, 4.2, 2.09], [3.38, 2.7, 5.96], [9.64, 2.45, 2.84], [3.16, 0.02, 3.52], [12.54, 10.21, 7.32], [5.01, 13.32, 10.47], [6.19, 0.17, 7.65], [8.98, 3.02, 13.09], [10.92, 13.24, 4.25], [9.66, 9.91, 5.2], [1.22, 1.91, 12.67], [14.19, 11.62, 10.88], [7.76, 13.77, 12.51], [1.26, 2.94, 10.65], [14.4, 13.68, 3.04], [9.19, 6.21, 4.38], [10.67, 11.08, 3.18], [0.44, 7.4, 6.68], [5.36, 14.39, 0.65], [8.83, 4.9, 6.28], [0.93, 4.21, 1.14], [5.92, 4.07, 12.15], [0.83, 14.26, 0.66], [3.18, 13.04, 11.91], [14.53, 3.31, 7.32], [8.72, 1.3, 9.98], [3.55, 9.47, 5.58], [10.84, 10.76, 10.9], [14.52, 9.2, 8.11], [8.97, 11.86, 1.6], [2.42, 6.96, 3.35], [5.3, 5.31, 1.43], [13.35, 1.39, 6.53], [2.64, 11.05, 1.99], [6.07, 11.31, 7.39], [12.39, 1.91, 0.09], [4.17, 3.91, 7.8], [7.76, 9.89, 13.04], [13.37, 5.59, 4.04], [7.57, 8.39, 2.15], [5.11, 5.86, 6.81], [5.71, 9.25, 10.5], [2.17, 5.47, 14.13], [11.48, 13.45, 8.63], [10.9, 8.92, 14.48], [14.24, 9.86, 4.12], [0.06, 5.1, 10.63], [2.89, 13.23, 5.39], [12.99, 13.0, 5.18], [3.38, 2.19, 13.76], [13.26, 3.34, 3.42], [10.91, 5.5, 0.93], [11.64, 7.24, 9.68], [0.85, 14.32, 8.81], [13.99, 7.73, 0.94], [7.04, 2.16, 8.58], [7.84, 6.37, 13.47], [1.36, 3.87, 5.55], [2.02, 9.86, 12.56], [9.13, 0.55, 1.54], [14.0, 11.0, 0.26], [4.63, 8.67, 14.35], [6.93, 0.93, 4.13], [0.42, 8.3, 11.82], [10.1, 13.95, 12.74], [2.65, 10.93, 8.66], [4.82, 1.99, 11.96], [12.39, 2.3, 10.14], [9.78, 7.03, 11.12], [5.2, 5.56, 10.49], [7.72, 14.29, 5.93], [13.5, 13.27, 14.37], [13.28, 5.14, 12.51], [11.09, 2.03, 6.58], [12.95, 0.6, 11.67], [6.68, 12.64, 14.28], [5.88, 11.75, 3.55], [8.16, 11.57, 8.41], [3.15, 6.52, 11.16]]}}, "density": {"method": "The volume that VASP's r²SCAN+rVV10 gave after the learned potential's quench.", "known_error": "It was about 4% under the measured density in 32 chalcogenide glasses and films.", "g_per_cm3": 4.16}, "thermal_conductivity": {"method": "Calculated by the harmonic theory of Allen and Feldman, in r²SCAN+rVV10 without spin, by our plane-wave PAW DFT code. That relaxed the cell's atoms again at its volume, to 0.003 eV/Å, and found its force constants by perturbation theory, at 300 eV and Γ. They were interpolated to 4×4×4 wavevectors, with the long-ranged forces of the Born charges. A mode's diffusivity sums its couplings to the others by the heat flux, and we gave that sum's delta function a Gaussian's standard deviation of 0.38 meV, which is four spacings of the lower half of the modes. The modes have Bose–Einstein statistics, and the structure is frozen at every temperature. Anharmonicity, the long free paths of sound waves, any electrons' heat and a film's interfaces are left out.", "known_error": "It usually reads low, and it failed its check on changes. For about 35 chalcogenide glasses and films at room temperature, it gave a median of about 0.75 of the measured value, and 0.6 to 1.15 for eight in ten. Most bulk selenides read about 0.7, as did Ge₂Sb₂Te₅, the best-measured film, while one laboratory's films and two Te-rich glasses mostly read high. It followed the changes among bulk Ge–Ga–Se glasses, but among like tellurides it did worse than assuming none. Other temperatures are unchecked, and many such glasses soften or crystallise below 600 K.", "at_300_k_w_per_m_k": 0.124, "along_x_y_and_z_at_300_k_w_per_m_k": [0.139, 0.119, 0.115], "by_temperature_w_per_m_k": {"100 K": 0.113, "150 K": 0.119, "200 K": 0.122, "250 K": 0.123, "300 K": 0.124, "400 K": 0.125, "500 K": 0.126, "600 K": 0.126}}, "dielectric_response": {"method": "Perturbation theory in r²SCAN+rVV10 by our DFT code, on one shifted k-point, with the ions' part from the harmonic modes at Γ. One soft mode can dominate that part in a cell.", "known_error": "These weren't checked against measurements, and defect levels in a quenched cell's gap can inflate them. In 99 chalcogenide cells the electronic constant was a median 6% above that of a method in VASP, and the static one 9%.", "electronic_dielectric_constant": 6.73, "static_dielectric_constant": 9.59, "mean_born_charges_e": {"Ge": 2.29, "Se": -0.5}}, "run_times": ["r²SCAN+rVV10 relaxation, perturbation theory with a field and Allen–Feldman sums in our DFT code (100 atoms): 1,157 s on 16 vCPUs (AMD EPYC)."]}